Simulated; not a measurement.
{"title": "On SnF₄(001), one Sn atom takes 4 acac in exchange for the surface's halide", "sort": "ligand exchange", "process": "A model of a step in thermal atomic layer etching. Materials and reagents are varied systematically, so this pair needn't be a known or workable etch.", "surface": "SnF₄(001). The reacting atom is one of the top Sn atoms, chosen for its low coordination. It starts with 6 F as neighbours, of which 2 F are terminal.", "notation": "Each energy is that of its equation's right side less the left, so it's negative where energy is released. What isn't in square brackets is a gas. acac is acetylacetonate.", "series": [{"series": "On fluorides and fluorinated surfaces, a metal atom takes 4 acac in exchange for the surface's halide", "what_changes": "the surface", "here": "SnF₄(001)"}, {"series": "On SnF₄(001), one Sn atom takes 4 of an anionic ligand in exchange for the surface's halide", "what_changes": "the ligand", "here": "acac"}, {"series": "On SnF₄(001), one Sn atom takes one acac after another", "what_changes": "their number", "here": 4}, {"series": "On fluorides and fluorinated surfaces, a metal atom takes as many acac as its valence", "what_changes": "the surface", "here": "SnF₄(001)"}], "method": {"slab": "The slab was cut from the crystal, at r²SCAN+rVV10's lattice, as a stoichiometric and nonpolar one whose ending the learned potential PET-MAD chose. Both its sides were relaxed in r²SCAN+rVV10 before its lowest atoms were held. For this record DFT relaxed all but the 40 held atoms of the slab's 150 (Sn₃₀F₁₂₀), in a periodic cell of 12.84 by 12.84 Å at 90° (1.65 nm²) that is 30 Å high.", "dft": "Plane-wave PAW DFT in our DFT code, with a cutoff of 570 eV (around which the plane waves fade out), the Γ point alone, Gaussian smearing of 0.02 eV and a dipole correction. Each gas is one molecule in a box, at the same cutoff. Structures were converged on r²SCAN+rVV10's own forces, to 0.03 eV/Å unless a doubt says otherwise, by our optimiser, in which a learned potential only chooses the next point. Each energy is then a single point with a search for lower electronic states, magnetic ones included. The values in HSE06-D3(BJ), rev-vdW-DF2, RPBE and ωB97M-V are such single points on r²SCAN+rVV10's structures, and not those methods' own minima or saddles. RPBE has no dispersion term, so can put a state that dispersion binds, as it does a large adsorbed molecule, far too high.", "search": "Each changed surface was searched with the potential PET-MAD-S 1.6, learned from r²SCAN without spin, with D3(BJ) added, in 432 to 528 relaxations from random starts, short hot dynamics, ligands placed anew and hops of anions. Only forms in which every ligand is whole and bonded to the reacting atom, and no other metal atom has moved by over 1.6 Å, were counted. Those counts include a deeper search, from new starts and with more moves of anions, for the surface with 3 acac on its Sn atom and 3 F fewer, the surface with 4 acac on its Sn atom and 4 F fewer and the surface without its Sn atom and 4 F. The vacancy was also searched without the limit on moves, which gained 0.1 eV at most. More starts were then made from these states' forms and their relatives' (with other ligands, or more or fewer, on this slab or a like one), and most were first relaxed and ranked with a second learned potential. Such a start led DFT to the given form of [the surface with 3 acac on its Sn atom and 3 F fewer] and [the surface with 4 acac on its Sn atom and 4 F fewer]. This record's counts and times leave out that ranking, and the starts that weren't kept. Molecules' shapes and spins were searched with the learned potential OrbMol-v2. DFT relaxed the lowest one or few of each, and its own lowest is given. A lower form may exist.", "crystal": "The bulk crystal is SnF₄ in the space group I4/mmm, relaxed in r²SCAN+rVV10, with a 6×6×7 mesh of k-points."}, "known_errors": ["This sort missed our check against the temperatures at which chlorosilanes and TiCl₄ begin to etch fluoride powders, which tests only an order. Over 17 cases, the energy of an atom's whole removal from one flat face in r²SCAN+rVV10 put 28 of 38 like pairs (74%) in the measured order, where the mark was 75% and chance gives 50%. Those cases rest on seven slabs, and no other ligand or sort of surface was tested.", "A search with twice the effort and another seed led DFT to a form of one of the changed surfaces over 0.1 eV lower in 11 of 46 repeated cases (by up to 1.33 eV). Those repeats were made without any deeper search. On halides, slabs with 1.5 to 2.1 times the atoms changed 12 cases' energies by 0.076 eV on average (2.1% of their mean size), and by at most 0.22. VASP, on the same structures and where it found the same total moments, changed 26 cases' energies by 0.035 eV on average (1.3% of their mean size), and by at most 0.18. A finer k-mesh changed 24 cases' energies by 0.007 eV on average (0.2% of their mean size), and by at most 0.08.", "With two or more ligands on the atom, one search alone can miss a far lower form. ", "Molecules and crystals passed our check of the changes between like cases, against measured or tabulated enthalpies, which include the vibrations that these energies lack. r²SCAN+rVV10's mean errors, with their shares of the enthalpies' mean size, were 0.17 eV (5%) for 19 sublimations of halides, 0.10 eV (9%) for 13 gaseous dimers and adducts, 0.31 eV (33%) for 9 gas reactions that each exchange two to four F for Cl (half of it from InF₃ alone) and 0.33 eV (35%) for 4 reactions that form gaseous acetylacetonates. In the first two groups its values mostly lie above the enthalpies. On r²SCAN+rVV10's structures the four shares were 4, 8, 50 and 52% in HSE06-D3(BJ); 11, 10, 39 and 46% in rev-vdW-DF2; 43, 42, 41 and 53% in RPBE; 4, 5, 35 and 24% in ωB97M-V.", "Energies are electronic ones, extrapolated to no smearing, with no zero-point, thermal or entropy terms and no spin–orbit coupling. They hold for this slab and coverage, and the slab's size wasn't varied for this case.", "These are differences between minima. No barrier was calculated, nor any decomposition of the ligands, and each gas is the one written molecule, though some would condense or form larger ones."], "doubts": ["Some of these results are doubtful; see the notes after them."], "values": [{"quantity": "energy to take up the last ligand from its acid", "definition": "[the surface with 3 acac on its Sn atom and 3 F fewer] + Hacac → [the surface with 4 acac on its Sn atom and 4 F fewer] + HF", "eV": {"r²SCAN+rVV10": -0.03, "HSE06-D3(BJ)": 0.1, "rev-vdW-DF2": 0.02, "RPBE": 1.43, "ωB97M-V": -0.2}, "agreement": "The 4 methods with dispersion disagree on the sign, and span 0.30 eV."}, {"quantity": "energy for the atom to leave with its ligands", "definition": "[the surface with 4 acac on its Sn atom and 4 F fewer] → [the surface without its Sn atom and 4 F] + Sn(acac)₄", "eV": {"r²SCAN+rVV10": 4.77, "HSE06-D3(BJ)": 4.54, "rev-vdW-DF2": 4.08, "RPBE": 1.25, "ωB97M-V": 4.81}, "agreement": "The 4 methods with dispersion agree on the sign, and span 0.73 eV, or 15% of r²SCAN+rVV10's value. RPBE, without dispersion, has the same sign as r²SCAN+rVV10."}, {"quantity": "energy for the atom to leave as its plain halide", "definition": "[the starting surface] → [the surface without its Sn atom and 4 F] + SnF₄", "eV": {"r²SCAN+rVV10": 4.56, "HSE06-D3(BJ)": 4.04, "rev-vdW-DF2": 3.28, "RPBE": 1.47, "ωB97M-V": 4.3}, "agreement": "The 4 methods with dispersion agree on the sign, and span 1.28 eV, or 28% of r²SCAN+rVV10's value. RPBE, without dispersion, has the same sign as r²SCAN+rVV10."}, {"quantity": "energy of the whole removal from this site", "definition": "[the starting surface] + 4 Hacac → [the surface without its Sn atom and 4 F] + Sn(acac)₄ + 4 HF", "eV": {"r²SCAN+rVV10": 4.79, "HSE06-D3(BJ)": 4.52, "rev-vdW-DF2": 3.87, "RPBE": 3.62, "ωB97M-V": 4.35}, "agreement": "The 4 methods with dispersion agree on the sign, and span 0.92 eV, or 19% of r²SCAN+rVV10's value. RPBE, without dispersion, has the same sign as r²SCAN+rVV10."}, {"quantity": "energy of the whole removal from the bulk crystal", "definition": "[one Sn atom's share of the bulk crystal] + 4 Hacac → Sn(acac)₄ + 4 HF", "eV": {"r²SCAN+rVV10": 2.36, "HSE06-D3(BJ)": 2.22, "rev-vdW-DF2": 2.06, "RPBE": 2.44, "ωB97M-V": 2.01}, "agreement": "The 4 methods with dispersion agree on the sign, and span 0.35 eV, or 15% of r²SCAN+rVV10's value. RPBE, without dispersion, has the same sign as r²SCAN+rVV10."}, {"quantity": "energy to take up the last ligand from another reagent", "definition": "[the surface with 3 acac on its Sn atom and 3 F fewer] + Sn(acac)₂ → [the surface with 4 acac on its Sn atom and 4 F fewer] + SnF(acac)", "eV": {"r²SCAN+rVV10": -0.26, "HSE06-D3(BJ)": -0.13, "rev-vdW-DF2": -0.24, "RPBE": 0.86, "ωB97M-V": -0.35}, "agreement": "The 4 methods with dispersion agree on the sign, and span 0.22 eV, or 85% of r²SCAN+rVV10's value. RPBE, without dispersion, has the opposite sign to r²SCAN+rVV10."}, {"quantity": "energy of the whole removal from this site by that reagent", "definition": "[the starting surface] + 4 Sn(acac)₂ → [the surface without its Sn atom and 4 F] + Sn(acac)₄ + 4 SnF(acac)", "eV": {"r²SCAN+rVV10": 3.88, "HSE06-D3(BJ)": 3.61, "rev-vdW-DF2": 2.82, "RPBE": 1.35, "ωB97M-V": 3.76}, "agreement": "The 4 methods with dispersion agree on the sign, and span 1.06 eV, or 27% of r²SCAN+rVV10's value. RPBE, without dispersion, has the same sign as r²SCAN+rVV10."}], "notes": ["In the search for the surface with 3 acac on its Sn atom and 3 F fewer, the learned potential met a form 0.76 eV below the given one, in which a ligand was no longer bonded to the reacting atom, and which DFT didn't calculate. That form was passed over, so the state may be metastable.", "With 3 acac, the Sn atom has moved 4.6 Å from its site, and is already partly removed.", "With 4 acac, the Sn atom has moved 4.7 Å from its site, and is already partly removed."], "states": {"about": "All of these are r²SCAN+rVV10's, unless a key names another method. An atom's number is its place in the cell, and a bonded neighbour is any atom within about 1.3 times the sum of the covalent radii. A slab's gap and edges are those of the whole thin slab at its k-points, surface states and underside included, so they aren't the material's own. Where a molecule has no bound empty level, its LUMO is a state of its box. The dipole is the whole cell's, and is positive where its positive end is on top. Numbers differ from state to state. Positions are those of the reacting atom, its ligands and their bonded neighbours, or of the atoms around a vacancy, with the vacuum along +z.", "each": [{"state": "the starting surface", "formula": "Sn₃₀F₁₂₀", "bonded_neighbours_Å": {"Sn13": "F79 1.87, F80 1.89, F78 2.03, F83 2.03, F117 2.03, F92 2.03"}, "bonds_that_tie_it_to_the_surface_Å": {"Sn13": [2.03, 2.03, 2.03, 2.03]}, "bader_charges_e": {"Sn13": 2.87}, "gap_eV": {"r²SCAN+rVV10": 4.47, "HSE06-D3(BJ)": 5.94}, "band_edges_from_the_vacuum_eV": {"r²SCAN+rVV10": {"highest_filled": -11.32, "lowest_empty": -6.85}, "HSE06-D3(BJ)": {"highest_filled": -12.55, "lowest_empty": -6.61}}, "dipole_e_Å": 0.0, "positions_Å": "Sn13 6.42 0.00 15.54; F78 7.06 1.93 15.56; F79 6.42 0.00 17.41; F80 6.42 0.00 13.65; F83 8.35 -0.64 15.56; F92 5.78 -1.93 15.56; F117 4.49 0.64 15.56"}, {"state": "the surface with 3 acac on its Sn atom and 3 F fewer", "formula": "Sn₃₀C₁₅H₂₁O₆F₁₁₇", "other_starts_relaxed_by_dft_lie_higher_by_eV": [0.1, 0.16, 0.17, 0.23], "bonded_neighbours_Å": {"Sn13": "O168 2.04, O176 2.04, O154 2.05, O148 2.06, O162 2.06, F69 2.07"}, "bonds_that_tie_it_to_the_surface_Å": {"Sn13": [2.07]}, "ligands'_bonds_to_metal_atoms_Å": ["acac: O148–Sn13 2.06, O154–Sn13 2.05", "acac: O162–Sn13 2.06, O168–Sn13 2.04", "acac: O176–Sn13 2.04, O182–Sn4 2.02"], "rise_from_its_starting_place_Å": 3.54, "bader_charges_e": {"Sn13": 2.67, "O148": -1.23, "O154": -1.21, "O162": -1.23, "O168": -1.2, "O176": -1.21, "O182": -1.22, "sum over the ligands": -1.57}, "gap_eV": {"r²SCAN+rVV10": 2.2, "HSE06-D3(BJ)": 2.97}, "dipole_e_Å": 2.92}, {"state": "the surface with 4 acac on its Sn atom and 4 F fewer", "formula": "Sn₃₀C₂₀H₂₈O₈F₁₁₆", "other_starts_relaxed_by_dft_lie_higher_by_eV": [0.4, 0.63, 1.35, 1.37, 1.37, 1.39], "bonded_neighbours_Å": {"Sn13": "O147 2.04, O167 2.04, O181 2.05, O161 2.06, O153 2.06, O195 2.08"}, "bonds_that_tie_it_to_the_surface_Å": {"Sn13": "none"}, "ligands'_bonds_to_metal_atoms_Å": ["acac: O147–Sn13 2.04, O153–Sn13 2.06", "acac: O161–Sn13 2.06, O167–Sn13 2.04", "acac: O175–Sn10 2.09, O181–Sn13 2.05", "acac: O189–Sn16 2.20, C192–Sn22 2.24, O195–Sn13 2.08"], "rise_from_its_starting_place_Å": 4.69, "bader_charges_e": {"Sn13": 2.65, "O147": -1.21, "O153": -1.24, "O161": -1.23, "O167": -1.23, "O175": -1.21, "O181": -1.24, "O189": -1.21, "O195": -1.22, "sum over the ligands": -1.87}, "gap_eV": {"r²SCAN+rVV10": 2.52, "HSE06-D3(BJ)": 3.27}, "band_edges_from_the_vacuum_eV": {"r²SCAN+rVV10": {"highest_filled": -5.9, "lowest_empty": -3.39}, "HSE06-D3(BJ)": {"highest_filled": -6.38, "lowest_empty": -3.1}}, "dipole_e_Å": 3.07, "positions_Å": "Sn10 7.74 3.95 15.65; Sn13 6.07 0.14 20.23; Sn16 5.33 -3.76 15.84; Sn22 2.64 1.29 15.66; O147 7.63 -1.07 19.71; C148 8.16 -1.97 20.47; C149 9.04 -2.93 19.77; C150 7.96 -2.05 21.86; C151 7.21 -1.18 22.64; C152 7.15 -1.37 24.12; O153 6.54 -0.16 22.22; H154 9.74 -2.39 19.13; H155 8.42 -3.52 19.09; H156 9.56 -3.59 20.45; H157 8.46 -2.86 22.37; H158 7.74 -2.21 24.46; H159 6.11 -1.50 24.42; H160 7.50 -0.46 24.61; O161 4.91 -1.55 20.36; C162 3.65 -1.57 20.10; C163 3.06 -2.92 19.90; C164 2.84 -0.42 20.04; C165 3.22 0.86 20.40; C166 2.21 1.95 20.50; O167 4.43 1.22 20.75; H168 3.39 -3.57 20.72; H169 3.49 -3.34 18.99; H170 1.98 -2.90 19.82; H171 1.81 -0.56 19.74; H172 2.60 2.86 20.04; H173 2.04 2.18 21.55; H174 1.28 1.67 20.02; O175 7.89 3.79 17.73; C176 8.89 3.97 18.50; C177 9.93 5.00 18.20; C178 9.07 3.26 19.71; C179 8.35 2.23 20.30; C180 8.94 1.58 21.51; O181 7.19 1.83 19.89; H182 10.17 5.03 17.14; H183 10.84 4.84 18.77; H184 9.51 5.98 18.43; H185 9.99 3.50 20.22; H186 9.89 2.03 21.78; H187 9.11 0.52 21.31; H188 8.25 1.65 22.35; O189 5.02 -1.61 16.19; C190 5.30 -0.55 15.60; C191 6.23 -0.46 14.48; C192 4.77 0.75 16.10; C193 5.09 1.07 17.49; C194 4.92 2.46 17.96; O195 5.53 0.15 18.23; H196 7.19 -0.15 14.91; H197 6.35 -1.42 14.01; H198 5.93 0.33 13.79; H199 5.17 1.56 15.48; H200 3.85 2.62 18.16; H201 5.50 2.67 18.85; H202 5.19 3.15 17.18"}, {"state": "Hacac", "formula": "C₅H₈O₂", "bonded_neighbours_Å": {"H1": "O8 1.03"}, "bader_charges_e": {"H1": 0.65, "O8": -1.2}}, {"state": "HF", "formula": "HF", "bonded_neighbours_Å": {"H1": "F2 0.92"}, "bader_charges_e": {"H1": 0.72, "F2": -0.72}}, {"state": "the surface without its Sn atom and 4 F", "formula": "Sn₂₉F₁₁₆", "other_starts_relaxed_by_dft_lie_higher_by_eV": [0.0, 0.07, 0.16], "bonded_neighbours_Å": {"F82": "Sn4 1.90", "F78": "Sn21 1.90", "F77": "Sn10 1.86", "F79": "Sn20 1.90", "Sn21": "F113 1.88, F78 1.90, F114 1.92, F123 2.08, F112 2.10, F143 2.13", "Sn15": "F92 1.86, F93 1.88, F102 2.00, F124 2.01, F91 2.04", "Sn10": "F77 1.86, F70 1.88, F67 2.00, F68 2.01, F69 2.04", "Sn20": "F105 1.89, F79 1.90, F111 2.02, F75 2.03, F99 2.04, F110 2.04"}, "gap_eV": {"r²SCAN+rVV10": 3.42, "HSE06-D3(BJ)": 4.88}, "dipole_e_Å": 0.05, "positions_Å": "Sn10 7.72 16.62 15.20; Sn15 5.11 9.08 15.18; Sn20 5.14 15.41 11.73; Sn21 2.71 14.12 15.61; F77 7.22 15.30 16.40; F78 4.50 13.52 15.63; F79 5.30 15.49 13.62; F82 8.34 12.18 15.63"}, {"state": "Sn(acac)₄", "formula": "SnC₂₀H₂₈O₈", "other_starts_relaxed_by_dft_lie_higher_by_eV": [0.04], "bonded_neighbours_Å": {"Sn1": "8 O at 2.16 to 2.19"}, "bader_charges_e": {"Sn1": 2.68, "O2": -1.21, "O8": -1.23, "O16": -1.23, "O22": -1.21, "O30": -1.23, "O36": -1.21, "O44": -1.21, "O50": -1.23}, "homo_lumo_gap_eV": {"r²SCAN+rVV10": 3.53, "HSE06-D3(BJ)": 4.36}, "positions_Å": "Sn1 11.54 10.55 9.52; O2 10.97 12.39 8.54; C3 9.87 12.74 8.02; C4 9.65 14.22 7.93; C5 8.90 11.85 7.54; C6 9.09 10.47 7.52; C7 8.08 9.58 6.86; O8 10.10 9.87 8.01; H9 10.52 14.69 7.48; H10 9.56 14.62 8.95; H11 8.75 14.47 7.37; H12 8.01 12.26 7.09; H13 7.25 10.13 6.42; H14 7.70 8.88 7.61; H15 8.57 8.98 6.09; O16 9.68 11.13 10.52; C17 8.60 10.47 10.69; C18 7.39 11.30 11.00; C19 8.50 9.08 10.63; C20 9.62 8.26 10.46; C21 9.46 6.76 10.49; O22 10.81 8.66 10.30; H23 6.51 10.70 11.18; H24 7.21 11.99 10.17; H25 7.60 11.92 11.88; H26 7.54 8.62 10.79; H27 8.45 6.46 10.76; H28 10.17 6.34 11.20; H29 9.71 6.37 9.51; O30 13.31 11.56 8.75; C31 14.44 11.09 8.41; C32 15.56 12.09 8.36; C33 14.68 9.75 8.08; C34 13.65 8.81 8.00; C35 13.96 7.41 7.55; O36 12.43 9.03 8.25; H37 16.50 11.65 8.03; H38 15.69 12.52 9.35; H39 15.28 12.90 7.69; H40 15.68 9.45 7.82; H41 13.75 6.73 8.38; H42 14.99 7.28 7.23; H43 13.28 7.14 6.74; O44 11.93 12.09 10.98; C45 13.00 12.38 11.59; C46 13.08 13.79 12.09; C47 14.06 11.50 11.82; C48 14.00 10.15 11.45; C49 15.11 9.21 11.84; O50 13.05 9.62 10.79; H51 13.10 14.47 11.23; H52 13.96 13.97 12.71; H53 12.18 14.03 12.66; H54 14.92 11.85 12.38; H55 15.88 9.70 12.43; H56 15.55 8.79 10.93; H57 14.68 8.38 12.41"}, {"state": "SnF₄", "formula": "SnF₄", "bonded_neighbours_Å": {"Sn1": "F5 1.88, F4 1.88, F2 1.88, F3 1.88"}, "bader_charges_e": {"Sn1": 2.72, "F5": -0.68}}, {"state": "Sn(acac)₂", "formula": "SnC₁₀H₁₄O₄", "bonded_neighbours_Å": {"Sn1": "O8 2.15, O22 2.15, O2 2.26, O16 2.26"}, "bader_charges_e": {"Sn1": 1.45, "O22": -1.25}}, {"state": "SnF(acac)", "formula": "SnC₅H₇O₂F", "bonded_neighbours_Å": {"Sn1": "F2 1.96, O9 2.13, O3 2.13"}, "bader_charges_e": {"Sn1": 1.44, "F2": -0.76, "O9": -1.25}}]}, "notes_on_the_results": {"doubts": ["In the surface with 3 acac on its Sn atom and 3 F fewer the ligands come within 2.4 Å of their periodic images, so its energy is that of a crowded layer.", "In the surface with 4 acac on its Sn atom and 4 F fewer no anion ties that atom to the surface, and SnC₂₀H₂₈O₈ is held as a cation, with a Bader charge of +0.8. So that state is an ion pair, and not an adsorbed neutral molecule."]}, "run_times": ["r²SCAN+rVV10 relaxation in our DFT code, with the learned potential PET-MAD choosing the steps, 22 runs (145 to 202 atoms): 55 to 670 s each on 16 vCPUs (AMD EPYC, AMD EPYC 9755, Intel Xeon, Intel Xeon 6975P-C).", "r²SCAN+rVV10 single point in our DFT code, with a search for lower electronic states, 22 runs (145 to 202 atoms): 74 to 414 s each on 16 vCPUs (AMD EPYC, AMD EPYC 9755, Intel Xeon).", "search for low forms with the learned potential PET-MAD and D3(BJ), 11 runs (145 to 202 atoms): 1,946 to 9,557 s each on 16 vCPUs (AMD EPYC, Intel Xeon).", "search for low forms with the learned potential PET-MAD and D3(BJ) (150 atoms): 3,029 s on 32 vCPUs (AMD EPYC).", "rev-vdW-DF2 single point in our DFT code, with a search for lower electronic states, 5 runs (145 to 202 atoms): 54 to 233 s each on 16 vCPUs (AMD EPYC, AMD EPYC 9755).", "RPBE single point in our DFT code, with a search for lower electronic states, 5 runs (145 to 202 atoms): 41 to 170 s each on 16 vCPUs (AMD EPYC, AMD EPYC 9755).", "HSE06-D3(BJ) single point in our DFT code, with a search for lower electronic states, 2 runs (145 to 150 atoms): 19 to 20 s each on one H200.", "ωB97M-V single point in our DFT code, with a search for lower electronic states, 2 runs (145 to 150 atoms): 34 to 40 s each on one H200.", "HSE06-D3(BJ) single point in our DFT code, with a search for lower electronic states, 2 runs (189 to 202 atoms): 22 to 24 s each on one H100.", "ωB97M-V single point in our DFT code, with a search for lower electronic states, 2 runs (189 to 202 atoms): 53 to 66 s each on one H100.", "search for a molecule's low forms with the learned potential OrbMol-v2, 6 runs (2 to 57 atoms): 13 to 932 s each on 8 vCPUs (AMD EPYC).", "r²SCAN+rVV10 relaxation of a molecule in our DFT code, with the learned potential OrbMol-v2 choosing the steps, 7 runs (2 to 57 atoms): 12 to 823 s each on 16 vCPUs (AMD EPYC).", "r²SCAN+rVV10 single point of a molecule in our DFT code, with a search for lower electronic states, 4 runs (2 to 16 atoms): 32 to 53 s each on 8 vCPUs (AMD EPYC).", "rev-vdW-DF2 single point of a molecule in our DFT code, with a search for lower electronic states, 4 runs (2 to 16 atoms): 18 to 34 s each on 8 vCPUs (AMD EPYC).", "RPBE single point of a molecule in our DFT code, with a search for lower electronic states, 4 runs (2 to 16 atoms): 9 to 20 s each on 8 vCPUs (AMD EPYC).", "HSE06-D3(BJ) single point of a molecule in our DFT code, with a search for lower electronic states, 4 runs (5 to 29 atoms): 10 to 19 s each on one H200.", "ωB97M-V single point of a molecule in our DFT code, with a search for lower electronic states, 4 runs (5 to 29 atoms): 13 to 29 s each on one H200.", "HSE06-D3(BJ) single point of a molecule in our DFT code, with a search for lower electronic states (2 atoms): 19 s on 8 vCPUs (AMD EPYC).", "ωB97M-V single point of a molecule in our DFT code, with a search for lower electronic states (2 atoms): 66 s on 8 vCPUs (AMD EPYC).", "r²SCAN+rVV10 single point of a molecule in our DFT code, with a search for lower electronic states, 3 runs (29 to 57 atoms): 47 to 157 s each on 16 vCPUs (AMD EPYC, Intel Xeon).", "rev-vdW-DF2 single point of a molecule in our DFT code, with a search for lower electronic states, 2 runs (29 to 57 atoms): 32 to 71 s each on 16 vCPUs (AMD EPYC, Intel Xeon).", "RPBE single point of a molecule in our DFT code, with a search for lower electronic states, 2 runs (29 to 57 atoms): 17 to 28 s each on 16 vCPUs (AMD EPYC).", "HSE06-D3(BJ) single point of a molecule in our DFT code, with a search for lower electronic states (57 atoms): 397 s on 16 vCPUs (AMD EPYC 9755).", "a run of our DFT code that needed more memory (57 atoms): 166 s on 16 vCPUs (AMD EPYC 9755).", "ωB97M-V single point of a molecule in our DFT code, with a search for lower electronic states (57 atoms): 333 s on 32 vCPUs (Intel Xeon).", "HSE06-D3(BJ) single point in our DFT code, with a search for lower electronic states (145 atoms): 587 s on 16 vCPUs (Intel Xeon 6975P-C).", "ωB97M-V single point in our DFT code, with a search for lower electronic states (145 atoms): 1,337 s on 16 vCPUs (AMD EPYC).", "r²SCAN+rVV10 single point of the bulk crystal in our DFT code, with a search for lower electronic states (5 atoms): 7 s on 16 vCPUs (AMD EPYC).", "rev-vdW-DF2 single point of the bulk crystal in our DFT code, with a search for lower electronic states (5 atoms): 5 s on 16 vCPUs (AMD EPYC).", "RPBE single point of the bulk crystal in our DFT code, with a search for lower electronic states (5 atoms): 6 s on 16 vCPUs (AMD EPYC).", "HSE06-D3(BJ) single point of the bulk crystal in our DFT code, with a search for lower electronic states (5 atoms): 16 s on one H200.", "ωB97M-V single point of the bulk crystal in our DFT code, with a search for lower electronic states (5 atoms): 18 s on one H100."]}